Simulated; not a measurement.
{"formula": "La3MgAl8", "space_group": "R3m", "property": "relaxed structure and formation energy", "method": {"name": "r²SCAN", "program": "dft", "known_error": "On alloys and other crystals with few anions or none in our tests, it missed measured formation enthalpies by 0.05 eV per atom and volumes by 1.5% on average. Its competing phases and elements may have used any of our builds. Put on one zero, their energies agreed within 0.13 meV per atom in nine of ten, but about one magnetic run in fifty ended in another state."}, "notes": ["A learned potential took the relaxation's first steps, and DFT finished it. No distortion of lower symmetry was looked for, except any that an order of spins or orbitals brings, so the crystal may be unstable against one.", "The hull is built from a list of measured and predicted phases of these elements, in the same method. Most of those were relaxed by a learned potential and then loosely by DFT, which in a few left the potential's cell as it was.", "The states at the Fermi level are averaged over about 0.1 eV.", "A label such as La1 counts that element's sites, in the structure's order.", "The formation energy is relative to double hcp La, hcp Mg and fcc Al.", "Our list of phases has no other structure of this formula, so none was compared."], "structure": {"cell": {"a": 5.668, "c": 27.922}, "sites": [["La", "3a", 0, 0, 0], ["La", "3a", 0, 0, 0.1279], ["La", "3a", 0, 0, 0.5037], ["Mg", "3a", 0, 0, 0.6259], ["Al", "3a", 0, 0, 0.3139], ["Al", "3a", 0, 0, 0.8144], ["Al", "9b", 0.1667, 0.8333, 0.3961], ["Al", "9b", 0.1672, 0.8328, 0.8984]], "relaxed_in": "r²SCAN", "before_relaxation": {"source": "a calculated one from the Alexandria database", "space_group": "R3m", "cell": {"a": 5.676, "c": 28.026}, "sites": [["La", "3a", 0, 0, 0], ["La", "3a", 0, 0, 0.1286], ["La", "3a", 0, 0, 0.5053], ["Mg", "3a", 0, 0, 0.6269], ["Al", "3a", 0, 0, 0.3147], ["Al", "3a", 0, 0, 0.8151], ["Al", "9b", 0.1666, 0.8334, 0.3972], ["Al", "9b", 0.1673, 0.8327, 0.8986]]}}, "values": {"formation_energy_eV_per_atom": -0.394, "energy_above_hull_meV_per_atom": 62, "cohesive_energy_eV_per_atom": 3.91, "band_gap_eV": 0.0, "states_at_fermi_level_per_eV_per_atom": 0.68, "unenhanced_sommerfeld_coefficient_mJ_per_K2_per_mol_of_atoms": 1.6, "density_g_per_cm3": 4.21, "volume_Å3_per_atom": 21.58, "magnetic_order": "none", "dimensions_of_bonding": 3, "is_polar": true, "nearest_neighbours_Å": {"Al–Al": 2.82, "La–Al": 3.28, "Mg–Al": 3.3}, "neighbours": {"La1": "12 Al (3 at 3.28, 3 at 3.32 and 6 at 3.33 Å), 3 Mg at 3.46 Å and 1 La at 3.57 Å", "La2": "12 Al (3 at 3.32, 3 at 3.33 and 6 at 3.37 Å) and 4 La (3 at 3.48 and 1 at 3.57 Å)", "La3": "12 Al (6 at 3.31, 3 at 3.33 and 3 at 3.42 Å), 1 Mg at 3.41 Å and 3 La at 3.48 Å", "Mg": "12 Al (6 at 3.30, 3 at 3.32 and 3 at 3.33 Å) and 4 La (1 at 3.41 and 3 at 3.46 Å)", "Al1": "6 Al at 2.82 Å, 3 La at 3.32 Å and 3 Mg at 3.33 Å [icosahedron]", "Al2": "6 Al (3 at 2.86 and 3 at 2.88 Å) and 6 La (3 at 3.32 and 3 at 3.33 Å) [icosahedron]", "Al3": "6 Al (1 at 2.82, 4 at 2.83 and 1 at 2.88 Å), 1 Mg at 3.32 Å and 5 La (2 at 3.33, 2 at 3.37 and 1 at 3.42 Å) [icosahedron]", "Al4": "6 Al (3 at 2.82, 2 at 2.84 and 1 at 2.86 Å), 4 La (1 at 3.28, 2 at 3.31 and 1 at 3.33 Å) and 2 Mg at 3.30 Å [icosahedron]"}, "lowest_mixture_of_other_formulas": [{"formula": "LaAl3", "space_group": "P6_3/mmc", "share_of_atoms": 0.667, "formation_energy_eV_per_atom": -0.481, "structure_is_from": "the Materials Project"}, {"formula": "LaAl2", "space_group": "Fd-3m", "share_of_atoms": 0.25, "formation_energy_eV_per_atom": -0.541, "structure_is_from": "the Materials Project"}, {"formula": "Mg", "share_of_atoms": 0.083}], "energy_above_that_mixture_meV_per_atom": 62}, "notes_on_the_results": {"notes": ["No lower state came from starting with parallel or opposed spins."]}, "run_times": {"relaxation_and_ground_state": ["The learned potential PET-MAD, first guess at the structure, which DFT may not use (12 atoms): 13 s on 4 vCPUs (AMD EPYC).", "r²SCAN single point, 9 runs (12 atoms): from 5 s (108 k-points, light settings) to 19 s (32 k-points, spin-polarised) on 4 vCPUs (AMD EPYC), summing to 2.2 min.", "r²SCAN single point, 2 runs (24 atoms, 98 k-points, spin-polarised, light settings): 12 to 15 s each on 16 vCPUs (AMD EPYC).", "r²SCAN relaxation (12 atoms, 196 k-points, 5 steps): 14 s on 16 vCPUs (AMD EPYC).", "r²SCAN single point with band energies (12 atoms, 196 k-points, bands at 98 k-points): 15 s on 16 vCPUs (AMD EPYC).", "Together these used 25 vCPU-minutes."]}}